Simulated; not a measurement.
{"formula": "W2MoAl", "space_group": "Ama2", "property": "orbital make-up of the electronic states", "method": {"name": "r²SCAN, with Löwdin's projections of the states", "program": "our DFT code", "known_error": "In our tests on 61 crystals, our DFT code and VASP agreed within 0.05 eV on a centre and 1 point on a share nine times in ten, but another choice of orbitals often changes a share by 10 to 60% of itself, and typically moves a centre by 0.1 eV, or by 0.3 for an early metal's d and 0.7 for a metal's p."}, "notes": ["Our DFT code projects the states on free atoms' orbitals, made orthogonal by Löwdin's method, and our own script averages over energy, so counts and shares are approximate.", "A shell's centre is the mean energy of the middle 80% of its filled states, over all its element's atoms, and its marks are the means around their 10% and 90% points. Its count includes its share of the bonds, so a formally empty shell has one too.", "Energies are from the Fermi level, and states are counted down to −17 eV. A shell may have gaps between its marks, so its centre is a mean and needn't be a level. Weight in a distant band can pull a mark far out, and the centre too.", "Densities of states are of both spins, and are converged to about 5%, except beside narrow peaks and in dips. Those at the Fermi level are averaged over about 0.1 eV, so beside a steep edge they take in its tail.", "The rest of the states lies in shells that aren't named, such as most elements' outer s, or in no orbital, as between the atoms. Most metals' empty p shells aren't projected on, so their neighbours' counts and shares take in part of that weight.", "These states are calculated without spin–orbit coupling, which would split W 5d."], "structure": {"cell": {"a": 4.984, "b": 7.004, "c": 7.004}, "sites": [["W", "4a", 0, 0, 0], ["W", "4b", 0.25, 0.1242, 0.373], ["Mo", "4b", 0.25, 0.3746, 0.1228], ["Al", "4b", 0.25, 0.2484, 0.7487]], "relaxed_in": "r²SCAN", "starting_structure": "a calculated one from the Open Quantum Materials Database"}, "values": {"filled_shells": {"W 5d": {"electrons_per_atom": 5.0, "centre_eV": -2.92, "lower_mark_eV": -5.3, "upper_mark_eV": -1.0}, "Mo 4d": {"electrons_per_atom": 5.3, "centre_eV": -2.85, "lower_mark_eV": -5.3, "upper_mark_eV": -1.0}, "Al 3p": {"electrons_per_atom": 2.3, "centre_eV": -3.65, "lower_mark_eV": -6.3, "upper_mark_eV": -1.3}}, "states_at_the_fermi_level_per_eV_per_atom": 0.43, "mean_states_per_eV_per_atom_in_ranges_from_the_fermi_level": {"−1.5 to 0 eV": 0.66, "−0.3 to 0 eV": 0.37, "0 to 0.3 eV": 0.47, "0 to 1.5 eV": 0.49}, "shares_at_the_fermi_level_percent": {"W 5d": 52, "Mo 4d": 31, "Al 3p": 10, "the rest": 7}, "states_at_the_fermi_level_per_eV_per_atom_of_its_element": {"W 5d": 0.45, "Mo 4d": 0.54, "Al 3p": 0.16}}, "ground_state": {"method": "r²SCAN", "program": "our DFT code", "energy_above_hull_meV_per_atom": 17, "magnetic_order": "none"}, "notes_on_the_results": {"notes": ["Within 1.5 eV of the Fermi level the density of states, per eV and atom and averaged over about 0.1 eV, is highest (1.69) at −1.20 eV. It stays above half of that from −1.98 to −0.98 eV, which reaches beyond those 1.5 eV. Within 1.5 eV of the Fermi level it is lowest (0.21) at −0.65 eV."]}, "run_times": {"this_property": ["Our DFT code, r²SCAN single point with density of states (8 atoms, 7×7×7 k-mesh, 13×13×13 k-mesh for the density of states): 24 s on 16 vCPUs (AMD EPYC)."]}}